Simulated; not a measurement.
{"formula": "GdRh5Si3", "space_group": "P6_3/m", "property": "Mössbauer parameters", "of": {"nucleus": "155Gd"}, "method": {"name": "r²SCAN", "program": "dft", "known_error": "In our tests its isomer shifts missed 17 measured ones by 0.02 mm/s on average, of a range of 0.7."}, "notes": ["The parameters are for atoms at rest. Velocities are for the γ ray of 86.5 keV. The coupling is eQVzz, for the ground level's tabulated quadrupole moment Q of +1270 mb (Stone, IAEA, INDC(NDS)-0833, 2021).", "The isomer shift is against a source in SmPd₃, from the density at the nucleus by a straight line that is fitted to the measured shifts of 17 sites. Thirteen of those sites are in closely related silicides, and none is in an oxide. In our tests on three metals, Vzz was 0.4 to 1.6 times the measured one.", "Spin–orbit coupling is left out, which can move the gradients at and beside Gd. In our tests it moved some heavy elements' by next to nothing, and Bi's in Bi₂Se₃ by over half.", "The gradients are those of the magnetic state, whose order, uneven filling of the orbitals or slight distortion can give a site a gradient or an asymmetry that the structure's symmetry forbids.", "The remaining notes are on the crystal's structure and ground state.", "r²SCAN can choose the wrong magnetic order in a metal."], "caution": "The crystal's structure or ground state is in some doubt; see the notes after the results.", "structure": {"cell": {"a": 15.525, "c": 3.869}, "sites": [["Gd", "6h", 0.1004, 0.3941, 0.25], ["Rh", "6h", 0.0289, 0.1417, 0.25], ["Rh", "6h", 0.0444, 0.7737, 0.25], ["Rh", "6h", 0.2234, 0.6523, 0.25], ["Rh", "6h", 0.4144, 0.1525, 0.25], ["Rh", "6h", 0.5369, 0.4618, 0.25], ["Si", "6h", 0.0624, 0.6296, 0.25], ["Si", "6h", 0.2493, 0.1296, 0.25], ["Si", "6h", 0.5594, 0.3188, 0.25]], "relaxed_in": "r²SCAN", "starting_structure": "a calculated one from the Open Quantum Materials Database"}, "values": {"sites": {"Gd": {"isomer_shift_mm_per_s": 0.48, "quadrupole_coupling_mm_per_s": -2.51, "Vzz_1e21_V_per_m2": -5.69, "asymmetry": 0.77, "Vzz_axis": "along c"}}}, "ground_state": {"method": "r²SCAN", "program": "dft", "energy_above_hull_meV_per_atom": 0, "magnetic_order": "antiferromagnetic", "kind_of_order_is_decided_in_this_method": false}, "notes_on_the_results": {"notes": ["No hyperfine field is given, since in our tests at Eu and Gd its contact part was 3 to 8 times the whole measured field.", "The remaining notes are on the crystal's structure and ground state.", "The magnetic order is undecided, since the lowest states are too close to rank with confidence."]}, "run_times": {"this_property": ["r²SCAN single point with electric field gradients, 2 runs (108 atoms, spin-polarised): 20 min (54 k-points) and 43 min (112 k-points) on 32 vCPUs (Intel Xeon)."]}}